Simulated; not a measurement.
{"formula": "SrAu3Ga2", "space_group": "C2/m", "property": "Mössbauer parameters", "of": {"nucleus": "197Au"}, "method": {"name": "r²SCAN", "program": "dft", "known_error": "Those of linear gold(I) were 11 to 38% too small, and those of square-planar gold(III) up to 1.9 mm/s off, most of all where the measured one is near zero."}, "notes": ["Spin–orbit coupling is left out, which can move the gradients at and beside Au. In our tests it moved some heavy elements' by next to nothing, and Bi's in Bi₂Se₃ by over half.", "The line was fitted to shifts from −1.47 to +2.45 mm/s, so one outside that range may be further off."], "caution": "The crystal's structure or ground state is in some doubt; see the notes after the results.", "structure": {"cell": {"a": 17.197, "b": 4.348, "c": 10.474, "beta": 107.58}, "sites": [["Sr", "2a", 0, 0, 0], ["Sr", "4i", 0.1519, 0, 0.6963], ["Au", "2d", 0, 0.5, 0.5], ["Au", "4i", 0.0485, 0, 0.3284], ["Au", "4i", 0.2223, 0, 0.3819], ["Au", "4i", 0.3376, 0, 0.0492], ["Au", "4i", 0.3711, 0, 0.8063], ["Ga", "4i", 0.2067, 0, 0.1209], ["Ga", "4i", 0.3614, 0, 0.5516], ["Ga", "4i", 0.4744, 0, 0.2348]], "relaxed_in": "r²SCAN", "starting_structure": "a calculated one from the Alexandria database"}, "values": {"sites": {"Au1": {"isomer_shift_mm_per_s": null, "quadrupole_splitting_mm_per_s": 1.49, "Vzz_1e21_V_per_m2": 13.6, "asymmetry": 0.45, "Vzz_axis": "along b"}, "Au2": {"isomer_shift_mm_per_s": null, "quadrupole_splitting_mm_per_s": 1.66, "Vzz_1e21_V_per_m2": 15.6, "asymmetry": 0.05, "Vzz_axis": "at 80° to its shortest bond (to Ga)"}, "Au3": {"isomer_shift_mm_per_s": null, "quadrupole_splitting_mm_per_s": -1.39, "Vzz_1e21_V_per_m2": -13.0, "asymmetry": 0.22, "Vzz_axis": "at 31° to its shortest bond (to Ga)"}, "Au4": {"isomer_shift_mm_per_s": null, "quadrupole_splitting_mm_per_s": -2.48, "Vzz_1e21_V_per_m2": -21.8, "asymmetry": 0.67, "Vzz_axis": "towards a neighbouring Au"}, "Au5": {"isomer_shift_mm_per_s": null, "quadrupole_splitting_mm_per_s": -1.78, "Vzz_1e21_V_per_m2": -16.1, "asymmetry": 0.49, "Vzz_axis": "towards a neighbouring Au"}}}, "ground_state": {"method": "r²SCAN", "program": "dft", "energy_above_hull_meV_per_atom": 27, "magnetic_order": "none"}, "notes_on_the_results": {"notes": ["The parameters are for atoms at rest. Velocities are for the γ ray of 77.3 keV. The splitting has the sign of eQVzz, for the ground level's tabulated quadrupole moment Q of +547 mb (Stone, IAEA, INDC(NDS)-0833, 2021). A site's number counts its element's sites in the structure's order.", "At Au1 the isomer shift comes out as +3.12 mm/s.", "At Au2 the isomer shift comes out as +3.14 mm/s.", "At Au3 the isomer shift comes out as +3.07 mm/s.", "At Au4 the isomer shift comes out as +3.85 mm/s.", "At Au5 the isomer shift comes out as +2.76 mm/s.", "By Löwdin's projections in the DFT code, Au2's d orbitals hold 9.62 electrons, and dxy + dx²−y² − (dxz + dyz)/2 − dz² is −0.09, with z along the axis of Vzz; Au4's d orbitals hold 9.60 electrons, and dxy + dx²−y² − (dxz + dyz)/2 − dz² is +0.03, with z along the axis of Vzz; Au5's d orbitals hold 9.64 electrons, and dxy + dx²−y² − (dxz + dyz)/2 − dz² is +0.05, with z along the axis of Vzz. These counts move charge from anions to cations, so they compare only between sites with like neighbours, and to about 0.03 electron. A positive imbalance makes Vzz more positive, but uneven p orbitals, which aren't counted, often outweigh it.", "The isomer shift is against a source in Pt, from the density at the nucleus by a straight line that is fitted to the measured shifts of 12 sites. It misses those by nearly a fifth of their range, so the shift isn't given as a value.", "The remaining notes are on the crystal's structure and ground state.", "Another structure of this formula, one built by analogy with a form of SrAu₃Al₂, in space group Pnma, lies 12 meV per atom below the crystal."]}, "run_times": {"this_property": ["r²SCAN single point with electric field gradients (18 atoms, 480 k-points): 61 s on 16 vCPUs (Intel Xeon).", "r²SCAN single point with electric field gradients on a coarser k-mesh as a check (18 atoms, 288 k-points): 4.6 min on 4 vCPUs (Intel Xeon).", "r²SCAN single point (18 atoms, 288 k-points): 41 s on 16 vCPUs (AMD EPYC).", "Together these used 46 vCPU-minutes."]}}